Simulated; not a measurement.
{"formula": "Cu2CdSnS4", "space_group": "I-42m", "property": "barrier to an ion's migration", "of": {"ion": "Cu", "charge": 1, "mechanism": "interstitial", "path": "the easiest that leads in all three directions"}, "method": {"name": "r²SCAN in a supercell, on paths from nudged elastic bands in the learned potential PET-MAD", "program": "The DFT code, with UPET 0.3.1 and ASE 3.30 for the paths", "known_error": "For insulators' own interstitials we have compared only four barriers with measurements, and plain r²SCAN was 0.2 to 0.4 eV too low for F in three fluorites, and 0.06 for Ag in AgBr."}, "notes": ["The barrier is the least energy, above the lowest form of one isolated interstitial, at which the hops that were found join into one network in three directions. The energy to make the interstitial, its binding to other defects, and zero-point motion are left out.", "The search follows a limited number of forms and hops, and can miss a lower path.", "Fixed settings of the search for hops, unless a run says otherwise: BFGS relaxes the defect's forms to 0.015 eV/Å or for 150 steps, whichever comes first. Each hop is first relaxed halfway along, in up to 5 of the roomiest ways past the atoms in between. Only hops that may bear on a barrier, and a few more, get a band, by one of those ways. Another way gets one only if its middle lies below that band's top, so a lower way can be missed. A band starts with 5 to 9 images between its ends, and has springs of 1 eV/Å² and the improved tangent. FIRE moves it to 0.3 eV/Å or for 25 steps, and then, with its top image climbing and looser limits for the others, to 0.04 eV/Å or for 80 steps. A band that passes a resting place is split there. A top image that hasn't settled is then moved on its own, by BFGS. A hop is given up if its ends relax to other places, if over 0.12 eV/Å is left on its top image, or if an atom jumps over 2.2 Å between images. In a larger cell BFGS relaxes each form and saddle to 0.01 eV/Å or for 110 steps, with a saddle kept from moving along its unstable mode, or along its band if none is found. It counts as lost there if its fastest atom's distance to one of its 4 nearest neighbours changes by over 0.3 Å. Any band still running 120 minutes into the search is stopped, and so is any relaxation at 180 minutes.", "Fixed settings of the denser bands in PET-MAD: up to 12 hops that still have no saddle, and may decide the easiest path or the barrier that was asked for, get such bands from two starts, and keep the lower. Those have 7 to 35 images between their ends, whatever number the run has set, and springs of 5 eV/Å². FIRE moves them whole for up to 250 steps, and only then do their top images climb, by BFGS. They are given up 220 minutes into the search, and in this potential the search's other two limits on time are 180 minutes longer than usual.", "Fixed settings of DFT's correction of a hop: it takes up to 10 quasi-Newton steps, which start from the potential's force constants and move no atom over 0.2 Å. They end once the next is predicted to change the energy by under 0.02 eV, or 0.06 after the last that is allowed, and that change is added. A saddle whose first forces reach 0.15 eV/Å (rms) is also tested by a step off it, if any step is left.", "The values leave out spin–orbit coupling.", "The remaining notes are on the crystal's structure and ground state.", "r²SCAN puts Cu's and Ag's filled d levels too high, so such a compound's gap is typically 0.6 to 1.1 eV too narrow, and can close."], "caution": "Some of these results are doubtful; see the notes after them.", "values": {"barrier_in_all_three_directions_eV": 0.2, "hops_calculated_in_DFT": [{"between": "form A and form A", "atoms_move_by_Å": [2.72, 2.72], "saddle_above_the_lowest_form_eV": 0.1}, {"between": "form A and form B", "length_Å": 3.84, "direction": "along ⟨201⟩", "saddle_above_the_lowest_form_eV": 0.2}, {"between": "form A and form B", "atoms_move_by_Å": [2.79, 2.72], "saddle_above_the_lowest_form_eV": 0.2}, {"between": "form A and form C", "atoms_move_by_Å": [2.72, 2.32], "saddle_above_the_lowest_form_eV": 0.2}, {"between": "form A and form C", "atoms_move_in_step": false, "atoms_move_by_Å": [2.72, 2.33], "saddle_above_the_lowest_form_eV": 0.22}], "energy_above_the_lowest_form_eV": {"form A": 0.0, "form B": 0.06, "form C": 0.1}, "neighbours_of_the_moving_ion": {"at_the_limiting_saddle": "2 S at 2.18 to 2.26 Å, 1 more S at 2.69 Å and 1 Cd at 2.83 Å", "nearest_other_atom_there": "Cu at 2.37 Å", "nearest_S_there_had_they_not_moved": "2.00 to 2.11 Å"}, "by_the_learned_potential_alone": {"barrier_in_all_three_directions_without_size_correction_eV": 0.26, "energies_along_the_limiting_hop_without_size_correction_eV": [0.0, 0.1, 0.15, 0.11, 0.04, 0.09, 0.12, 0.21, 0.26, 0.21, 0.24, 0.15], "limiting_hop_bows_by_Å": 1.1}}, "structure": {"cell": {"a": 5.582, "c": 10.882}, "sites": [["Cu", "4d", 0, 0.5, 0.25], ["Cd", "2a", 0, 0, 0], ["Sn", "2b", 0, 0, 0.5], ["S", "8i", 0.2416, 0.2416, 0.3603]], "relaxed_in": "r²SCAN", "starting_structure": "a calculated one from the Materials Project"}, "ground_state": {"method": "r²SCAN", "program": "dft", "energy_above_hull_meV_per_atom": 6, "magnetic_order": "none"}, "notes_on_the_results": {"notes": ["The supercell has 64 atoms and repeats every 11.2 Å, with the crystal's lattice held. The interstitial is made by adding Cu⁺, against a uniform background charge, so no polaron goes with it. The crystal's gap is too narrow to tell whether the interstitial keeps that charge, or passes some of it to the bands.", "The potential's own figures, the hops' lengths and the neighbours at the saddle come from structures that the learned potential PET-MAD relaxed and DFT didn't. The potential was trained on r²SCAN, and has no notion of charge.", "As the potential relaxes it in this supercell, without DFT, the interstitial can rest in several forms. Form A is at (0.00, 0.50, 0.00), with 4 S at 2.48 Å, 2 Cd at 2.92 Å, 2 Sn at 2.94 Å and 2 Cu at 2.65 Å. Form B, which is 0.16 eV higher, is at (0.50, 0.50, 0.26), with 4 S at 2.35 Å, 1 Cd at 2.86 Å, 1 Sn at 3.01 Å and 4 Cu at 2.76 Å. Form C, which is 0.19 eV higher, is at (0.12, 0.12, 0.19), with 3 S at 2.24 to 2.29 Å, 1 Cd at 2.63 Å and 2 Cu at 2.48 Å. Form D, which is 0.27 eV higher, is a pair of Cu atoms 2.36 Å apart, in place of one on a site of Cu.", "The path passes a resting place that DFT didn't calculate, and that the potential, on a structure that it alone relaxed, puts within 0.04 eV of the lowest form. If DFT had it lower than that form, the barrier would be higher by the difference. For the lowest interstitial, the limiting saddle, the other forms and the other saddles, DFT's energy is that of a structure which the potential relaxed and DFT didn't, since DFT's forces on it were already small.", "The barrier isn't corrected for the strain between the defect and its periodic copies, which is often worth 0.1 eV. The potential's correction, from a cell of 320 atoms (20.7 Å), wasn't applied, since not every form and saddle could be followed into that cell.", "In the potential, and before any correction for the cell's size, the limiting hop has a resting place on the way, 0.22 eV below the saddle.", "On the potential's interstitial and saddle, r²SCAN found forces of 0.03 eV/Å (rms), for which the change from relaxing, under 0.02 eV, was only estimated.", "Of 31 candidate hops, the potential has a finished band for 20. The search dropped 5 of the 31 beforehand, for lying over about 5 eV halfway or for sliding to another resting place. With no correction for the cell's size, it has the limiting hop's top at 0.26 eV. The lowest hops that this calculation left to the potential are one from form B to form C, of 1.06 Å, with its top at 0.22 eV; one from form C to form D, in which 2 atoms move together, by 1.25 and 1.21 Å, at 0.27 eV; one from form B to form D, in which 2 atoms move together, by 2.33 and 1.25 Å, at 0.31 eV. Those with no finished band include one from form A to form C, of 3.06 Å, whose roughly relaxed middle lies at 0.40 eV.", "The easiest path, which crosses the crystal along c, takes 0.10 eV with a size correction, by a calculation that rests partly on structures which only the potential relaxed.", "In the supercell the potential has 0.15 eV for the saddle that limits its own easiest path, and on the same structures, with no atom moved, a second potential, PET-OMat, has 0.11 eV."]}, "run_times": {"this_property": ["The learned potential PET-MAD, relaxations and nudged elastic bands for an interstitial's hops, then single points of the smaller cell in PET-OMat (65 atoms, at least 20 paths, minima and saddles relaxed again with 321 atoms): 99 min on 16 vCPUs (AMD EPYC).", "The learned potential PET-MAD, finite-difference Hessian to precondition DFT's steps, 8 runs (65 atoms): 29 to 86 s each on 4 vCPUs, summing to 5.8 min.", "r²SCAN single point, 8 runs (65 atoms, 9 k-points, charged cell): 20 to 60 s each on 16 vCPUs, summing to 4.6 min.", "Together these used 28 vCPU-hours."]}}